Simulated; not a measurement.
{"formula": "Y2ScCrS6", "space_group": "P2_1/c", "property": "orbital make-up of the electronic states", "method": {"name": "r²SCAN, with Löwdin's projections of the states", "program": "our DFT code", "known_error": "In our tests on 61 crystals, our DFT code and VASP agreed within 0.05 eV on a centre and 1 point on a share nine times in ten, but another choice of orbitals often changes a share by 10 to 60% of itself, and typically moves a centre by 0.1 eV, or by 0.3 for an early metal's d and 0.7 for a metal's p."}, "notes": ["Our DFT code projects the states on free atoms' orbitals, made orthogonal by Löwdin's method, and our own script averages over energy, so counts and shares are approximate.", "A shell's centre is the mean energy of the middle 80% of its filled states, over all its element's atoms, and its marks are the means around their 10% and 90% points. Its count includes its share of the bonds, so a formally empty shell has one too.", "Energies are from the valence-band top, and states are counted down to −17 eV. A shell may have gaps between its marks, so its centre is a mean and needn't be a level. Weight in a distant band can pull a mark far out, and the centre too.", "The shares of the highest filled and the lowest empty state are means over any states that are degenerate with them. Those within 0.3 eV can differ, since a flatter band nearby can outweigh that state.", "The rest of the states lies in shells that aren't named, such as most elements' outer s, or in no orbital, as between the atoms. Most metals' empty p shells aren't projected on, so their neighbours' counts and shares take in part of that weight.", "The d shells of Y and Sc are wide enough to take in part of the neighbours' states, so their weight in the filled states can be too high.", "The remaining notes are on the crystal's structure and ground state.", "r²SCAN can choose the wrong magnetic order, or give one to a crystal that really has none."], "caution": "The crystal's structure or ground state is in some doubt; see the notes after the results.", "values": {"filled_shells": {"Y 4d": {"electrons_per_atom": 1.7, "centre_eV": null, "lower_mark_eV": null, "upper_mark_eV": -1.1}, "Sc 3d": {"electrons_per_atom": 1.6, "centre_eV": null, "lower_mark_eV": null, "upper_mark_eV": -1.1}, "Cr 3d": {"electrons_per_atom": 4.7, "centre_eV": -2.18, "lower_mark_eV": -4.9, "upper_mark_eV": -0.6}, "S 3p": {"electrons_per_atom": 4.8, "centre_eV": -2.44, "lower_mark_eV": -4.2, "upper_mark_eV": -0.8}}, "shares_within_0.3_eV_of_the_valence_band_top_percent": {"S 3p": 79, "Cr 3d": 14, "Y 4d": 3, "Sc 3d": 1, "the rest": 2}, "shares_within_0.3_eV_of_the_conduction_band_bottom_percent": {"Cr 3d": 44, "S 3p": 20, "Sc 3d": 18, "Y 4d": 10, "the rest": 9}, "shares_of_the_highest_filled_state_percent": {"S 3p": 95, "Y 4d": 3, "the rest": 2}, "shares_of_the_lowest_empty_state_percent": {"Cr 3d": 43, "Sc 3d": 23, "S 3p": 15, "Y 4d": 12, "the rest": 7}}, "structure": {"cell": {"a": 6.299, "b": 6.89, "c": 11.112, "beta": 123.37}, "sites": [["Y", "4e", 0.2931, 0.1009, 0.7538], ["Sc", "2a", 0, 0, 0], ["Cr", "2d", 0.5, 0, 0.5], ["S", "4e", 0.1251, 0.0384, 0.2591], ["S", "4e", 0.2491, 0.6801, 0.0642], ["S", "4e", 0.3929, 0.1928, 0.0634]], "relaxed_in": "r²SCAN", "starting_structure": "a calculated one from the Alexandria database"}, "ground_state": {"method": "r²SCAN", "program": "our DFT code", "energy_above_hull_meV_per_atom": 18, "magnetic_order": "antiferromagnetic"}, "notes_on_the_results": {"notes": ["Part of Y 4d lies far down, among the s bands, which pull its lower mark down to −12.1 eV, and can pull its centre too, which comes out at −3.75 eV, so neither is given as a value.", "Part of Sc 3d lies far down, among the s bands, which pull its lower mark down to −9.3 eV, and can pull its centre too, which comes out at −2.97 eV, so neither is given as a value.", "The remaining notes are on the crystal's structure and ground state.", "Without a U, the gap in r²SCAN of a compound with moments on an open d shell can be several times too narrow."]}, "run_times": {"this_property": ["Our DFT code, r²SCAN single point with density of states (40 atoms, 36 k-points, 240-point k-mesh for the density of states, spin-polarised): 7.4 min on 16 vCPUs (AMD EPYC)."]}}